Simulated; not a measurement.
{"formula": "NiRhF6", "space_group": "R-3", "property": "electric field gradients and quadrupole couplings", "method": {"name": "r²SCAN+U (U = 2.4 eV on Ni)", "program": "our DFT code", "known_error": "In our tests on 74 crystals, none a known magnet or with a U, 83 quadrupole couplings lay typically 10% from the measured ones, but small ones can be far off, and in four salts with nearly degenerate d orbitals Fe's Mössbauer splittings were mostly 1.6 to 3 times too large."}, "notes": ["The gradients are for atoms at rest. Vzz is the tensor's principal value of largest size. A coupling is the size of eQVzz/h, for the isotope's tabulated quadrupole moment Q (Stone, IAEA, INDC(NDS)-0833, 2021).", "The gradient at Ni is less sure than the known error says. In our repeats of gradients over 0.3 × 10²¹ V/m² that passed our other checks, our DFT code's and VASP's sizes differed by over a quarter at 17 of 48 sites of Ni and 12 of 44 of Ir, against 4% of all others.", "The gradients are those of the magnetic state, whose order, uneven filling of the orbitals or slight distortion can give a site a gradient or an asymmetry that the structure's symmetry forbids. Where it makes a site's atoms differ, the largest is given. An NQR line leaves out the hyperfine field of that order, which would split it.", "The remaining notes are on the crystal's structure and ground state.", "r²SCAN+U can choose the wrong magnetic order, or give one to a crystal that really has none."], "caution": "The crystal's structure or ground state is in some doubt; see the notes after the results.", "structure": {"cell": {"a": 4.933, "c": 13.535}, "sites": [["Ni", "3a", 0, 0, 0], ["Rh", "3b", 0, 0, 0.5], ["F", "18f", 0.01, 0.3584, 0.2495]], "relaxed_in": "r²SCAN+U (U = 2.4 eV on Ni)", "starting_structure": "a calculated one from the Open Quantum Materials Database"}, "values": {"sites": {"Ni": {"Vzz_1e21_V_per_m2": 0.061, "asymmetry": 0.0, "Vzz_axis": "along c", "isotope": "61Ni", "quadrupole_coupling_size_MHz": 0.24, "highest_NQR_line_MHz": 0.12}, "Rh": {"Vzz_1e21_V_per_m2": 22.9, "asymmetry": 0.0}, "F": {"Vzz_1e21_V_per_m2": 18.0, "asymmetry": 0.11}}}, "ground_state": {"method": "r²SCAN+U", "program": "our DFT code", "energy_above_hull_meV_per_atom": 0, "magnetic_order": "ferromagnetic"}, "notes_on_the_results": {"notes": ["By Löwdin's projections, Ni's d orbitals hold 8.15 electrons, and dxy + dx²−y² − (dxz + dyz)/2 − dz² is +0.01, with z along the axis of Vzz. These counts move charge from anions to cations, so they compare only between sites with like neighbours, and to about 0.03 electron. A positive imbalance makes Vzz more positive, but uneven p orbitals, which aren't counted, often outweigh it.", "The remaining notes are on the crystal's structure and ground state.", "The crystal's relaxation began in space group P-1 with 8 atoms in the primitive cell, and ended within 0.03 Å of the higher symmetry of space group R-3.", "The electrons with a U may settle in several states, and this is the lowest that a search found in this cell.", "The crystal has moments on Rh, which has no U, and in our tests on such compounds the gap in r²SCAN+U was typically a third of HSE06's.", "The ground state leaves out spin–orbit coupling, which is strong on Rh, and can change or remove the moments, and with them the order and any gap."]}, "run_times": {"this_property": ["Our DFT code, r²SCAN+U single point with electric field gradients (8 atoms, 8×8×8 k-mesh, spin-polarised): 36 s on 4 vCPUs (AMD EPYC).", "Our DFT code, r²SCAN+U single point (8 atoms, 8×8×8 k-mesh, spin-polarised): 43 s on 4 vCPUs (AMD EPYC).", "Together these used 5.3 vCPU-minutes."]}}